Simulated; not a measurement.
{"formula": "NaLiBeF4", "space_group": "Pnma", "property": "spin–orbit splittings at the band edges", "method": {"name": "r²SCAN with spin–orbit coupling", "program": "dft", "known_error": "In our tests on 11 semiconductors with no atom heavier than tellurium, r²SCAN's split-off energies were typically 5% under the measured ones (in Carrier and Wei, arXiv:cond-mat/0403409), while its gaps are usually too narrow, and its spin splittings have had only one test against measurement (Sakano et al., arXiv:1205.3005)."}, "notes": ["The bands, and so the gap, were made self-consistent with spin–orbit coupling, with no atom moved.", "The crystal has an inversion, which with time reversal keeps every level twofold, so no band's spins are split.", "The remaining notes are on the crystal's structure and ground state.", "The gap of a halide in r²SCAN is typically 25 to 35% too narrow, by our tests."], "structure": {"cell": {"a": 10.69, "b": 6.13, "c": 4.594}, "sites": [["Na", "4c", 0.2265, 0.25, 0.4682], ["Li", "4a", 0, 0, 0], ["Be", "4c", 0.4216, 0.25, 0.9], ["F", "4c", 0.0535, 0.25, 0.7496], ["F", "4c", 0.4241, 0.25, 0.2329], ["F", "8d", 0.1443, 0.5464, 0.2681]], "relaxed_in": "r²SCAN", "starting_structure": "a calculated one from the Materials Project"}, "values": {"r²SCAN_gap_without_the_coupling_eV": 8.56, "r²SCAN_gap_with_the_coupling_eV": 8.56, "valence_top_at": "Γ", "conduction_bottom_at": "Γ", "valence_spin_splitting_meV": 0, "valence_spin_splitting_coefficient_α_eV_Å": 0, "conduction_spin_splitting_meV": 0, "conduction_spin_splitting_coefficient_α_eV_Å": 0}, "ground_state": {"method": "r²SCAN", "program": "dft", "energy_above_hull_meV_per_atom": 0, "magnetic_order": "none"}, "notes_on_the_results": {"notes": ["Without the coupling, neither edge is a threefold level that lies clear of the other bands, so no split-off energy is given."]}, "run_times": {"this_property": ["r²SCAN+SOC single point with band energies (28 atoms, 36 k-points, with a search for the band edges over many further k-points): 11 s on 16 vCPUs (AMD EPYC)."]}}